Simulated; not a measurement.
{"formula": "Al2O3", "space_group": "R-3c", "property": "the elastic constants, and the bulk, shear and Young's moduli", "method": {"name": "small strains, starting from the crystal as relaxed in rev-vdW-DF2", "program": "VASP 6.6.1", "run_in": "rev-vdW-DF2", "as_run": ["VASP strained the relaxed crystal, in rev-vdW-DF2."], "in_general": "The cell is strained slightly along each independent direction, its atoms are relaxed, and the elastic constants are read from the stresses, in the ground state's own method and magnetic order. The moduli are Hill's means for a dense polycrystal at 0 K. They say how a perfect crystal gives at first, and nothing of when it yields or breaks. Our DFT code, VASP or ABINIT gives the forces and stresses, and our own scripts fit the constants to them. Outside our DFT code they also relax the atoms, and they correct VASP's stress for its cutoff."}, "notes": ["VASP strained the relaxed crystal, in rev-vdW-DF2."], "structure": {"cell": {"a": 4.792, "c": 13.059}, "sites": [["Al", "12c", 0, 0, 0.1477], ["O", "18e", 0.306, 0, 0.25]], "relaxed_in": "rev-vdW-DF2", "starting_structure": "a measured one from the Crystallography Open Database"}, "values": {"bulk_modulus_in_GPa": 239, "shear_modulus_in_GPa": 153, "Young's_modulus_in_GPa": 378}, "notes_on_the_results": {"notes": ["Elastic constants in GPa (atoms relaxed under strains of about 1%, x along a and y in the plane of a and b): C₁₁ = 465, C₁₂ = 152, C₁₃ = 113, C₃₃ = 464, C₄₄ = 140, C₁₄ = 20.1.", "A polycrystal, by Hill's mean: bulk modulus 239 GPa, shear modulus 153 GPa, Young's modulus 378 GPa, Poisson's ratio 0.24."]}, "run_times": {"this_calculation": ["The learned potential PET-OMat, finite-difference Hessian to precondition DFT's relaxation, 4 runs (10 atoms): 9 to 10 s each on 4 vCPUs (AMD EPYC), summing to 38 s.", "VASP, rev-vdW-DF2 relaxation in a fixed cell for the elastic constants, 4 runs (10 atoms, 6×6×6 k-mesh, 2 steps): 60 to 89 s each on 16 vCPUs (AMD EPYC), summing to 5.3 min.", "Together these used 87 vCPU-minutes."]}}